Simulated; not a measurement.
{"formula": "Tl3InPu2Te6", "space_group": "C2/m", "property": "relaxed structure and formation energy", "method": {"name": "r²SCAN+rVV10", "program": "dft", "known_error": "On compounds of Pa to Cm in our tests, with or without rVV10, it missed over 50 measured formation enthalpies by 0.07 to 0.08 eV per atom and 147 volumes by 2.2% on average."}, "notes": ["A learned potential took the relaxation's first steps, and DFT finished it. No distortion of lower symmetry was looked for, except any that an order of spins or orbitals brings, so the crystal may be unstable against one.", "The values with spin–orbit coupling rest on a further run, with no atom moved and the spins started along c. All the others leave it out. With Pa to Cm we haven't tested the coupling's effect on the formation energy against measurement, and it can differ much between functionals and between programs.", "The hull is built from a list of measured and predicted phases of these elements, in the same method. Most of those were relaxed by a learned potential and then loosely by DFT, which in a few left the potential's cell as it was.", "In our tests the cohesive energies of Th to Cm missed by up to 1 eV per atom.", "Without spin–orbit coupling, which lowers free atoms of Tl, Pb, Bi and Po, the cohesive energy is too high.", "The density takes Pu's mass number as 244.", "A label such as Tl1 counts that element's sites, in the structure's order.", "The formation energy is relative to hcp Tl, fcc In, distorted δ-Pu (not its usual form, antiferromagnetic in r²SCAN+rVV10, unlike the real metal) and trigonal Te.", "Our list of phases has no other structure of this formula, so none was compared.", "A partly filled 5f shell has several states in r²SCAN, and a calculation can end in one that is up to 0.1 eV per atom above the lowest, with another gap and another ranking of the magnetic orders.", "The moments on plutonium are the spins alone, without the orbital moment, which opposes the spin and is usually as large or larger. The real moments on plutonium, and their order, may be quite different, or they may vanish. With five 5f electrons plutonium's real moment is about 1 μB at most, and with six it is zero, so a larger spin here doesn't mean a larger real moment.", "Plutonium has no stable isotope, so this crystal is radioactive.", "Its gap is called direct or indirect in the zone of the magnetic cell, which is twice as large as the crystal's primitive cell and folds its bands.", "Its band edges weren't searched for again with spin–orbit coupling, so its gap with that may be too wide. Its two gaps alone don't show whether spin–orbit coupling has inverted the bands.", "r²SCAN+rVV10 can choose the wrong magnetic order, or give one to a crystal that really has none."], "caution": "Some of these results are doubtful; see the notes after them.", "structure": {"cell": {"a": 7.714, "b": 13.531, "c": 8.404, "beta": 108.59}, "sites": [["Tl", "2a", 0, 0, 0], ["Tl", "4g", 0, 0.3253, 0], ["In", "2d", 0, 0.5, 0.5], ["Pu", "4h", 0, 0.1641, 0.5], ["Te", "4i", 0.2508, 0, 0.7243], ["Te", "8j", 0.2297, 0.3401, 0.7119]], "relaxed_in": "r²SCAN+rVV10", "before_relaxation": {"source": "a calculated one from the Alexandria database", "space_group": "C2/m", "cell": {"a": 7.811, "b": 13.519, "c": 8.444, "beta": 107.96}, "sites": [["Tl", "2a", 0, 0, 0], ["Tl", "4g", 0, 0.3302, 0], ["In", "2d", 0, 0.5, 0.5], ["Pu", "4h", 0, 0.1662, 0.5], ["Te", "4i", 0.2384, 0, 0.7141], ["Te", "8j", 0.2364, 0.3338, 0.7118]]}}, "values": {"formation_energy_eV_per_atom": -0.8, "energy_above_hull_meV_per_atom": 54, "cohesive_energy_eV_per_atom": 3.48, "band_gap_eV": 0.2, "gap_is_direct": true, "least_direct_gap_eV": 0.2, "density_g_per_cm3": 7.92, "volume_Å3_per_atom": 34.64, "magnetic_order": "antiferromagnetic", "kind_of_order_is_decided_in_this_method": true, "net_moment_μB_per_formula_unit": 0.0, "formation_energy_with_spin_orbit_eV_per_atom": -0.751, "band_gap_with_spin_orbit_eV": 0.11, "dimensions_of_bonding": 3, "is_polar": false, "nearest_neighbours_Å": {"In–Te": 3.0, "Pu–Te": 3.14, "Tl–Te": 3.42}, "neighbours": {"Tl1": "6 Te (4 at 3.42 and 2 at 3.46 Å) [TlTe₆ octahedron, angles 79 to 101°]", "Tl2": "6 Te (2 at 3.43, 2 at 3.44 and 2 at 3.46 Å) [TlTe₆ octahedron, angles 78 to 102°]", "In": "6 Te (4 at 3.00 and 2 at 3.09 Å) [InTe₆ octahedron]", "Pu": "6 Te (2 at 3.14, 2 at 3.15 and 2 at 3.16 Å) [PuTe₆ octahedron, angles 82 to 94°]", "Te1": "1 In at 3.09 Å, 2 Pu at 3.15 Å and 3 Tl (2 at 3.44 and 1 at 3.46 Å)", "Te2": "1 In at 3.00 Å, 2 Pu at 3.14 and 3.16 Å and 3 Tl (1 at 3.42, 1 at 3.43 and 1 at 3.46 Å)"}, "lowest_mixture_of_other_formulas": [{"formula": "TlPuTe2", "space_group": "R-3m", "share_of_atoms": 0.667, "formation_energy_eV_per_atom": -1.043, "structure_is_from": "Alexandria"}, {"formula": "TlInTe2", "space_group": "I4/mcm", "share_of_atoms": 0.333, "formation_energy_eV_per_atom": -0.476, "structure_is_from": "the Materials Project"}], "energy_above_that_mixture_meV_per_atom": 54}, "notes_on_the_results": {"notes": ["Through its 6 Te, each Tl shares edges with 6 Tl, 2 In and 4 Pu, and corners with 2 In and 4 Pu. Through its 6 Te, In shares edges with 6 Tl and 6 Pu, and corners with 6 Tl. Through its 6 Te, Pu shares edges with 6 Tl, 3 In and 3 Pu, and corners with 6 Tl.", "In r²SCAN+rVV10, a gap as narrow as this crystal's is often half the real one, or less."]}, "run_times": {"relaxation_and_ground_state": ["The learned potential PET-OMat, first guess at the structure, which DFT may not use (12 atoms): 6 s on 4 vCPUs (AMD EPYC).", "r²SCAN+rVV10 single point (12 atoms, 3×3×3 k-mesh, spin-polarised): 3.6 min on 4 vCPUs (Intel Xeon).", "r²SCAN+rVV10 single point, 15 runs (spin-polarised, light settings): from 39 s (12 atoms, 160 k-points) to 6.2 min (48 atoms, 40 k-points) on 16 vCPUs, summing to 33 min.", "r²SCAN+rVV10 single point (24 atoms, 72 k-points, spin-polarised, light settings): 10 min on 32 vCPUs (Intel Xeon).", "r²SCAN+rVV10 relaxation, 3 runs (spin-polarised): from 3.9 min (12 atoms, 240 k-points, 2 steps) to 19 min (24 atoms, 120 k-points, 3 steps) on 16 vCPUs (Intel Xeon), summing to 31 min.", "r²SCAN+rVV10 single point with band energies, 3 runs (24 atoms, spin-polarised): from 1.8 min (20 k-points, bands at 11 k-points) to 6.7 min (120 k-points, bands at 78 k-points) on 16 vCPUs (Intel Xeon), summing to 14 min.", "r²SCAN+rVV10+SOC single point with band energies (24 atoms, 20 k-points, bands at 11 k-points): 31 min on 16 vCPUs (Intel Xeon).", "Together these used 35 vCPU-hours."]}}